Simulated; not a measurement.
{"formula": "TcO3F", "space_group": "P2_1/c", "property": "Seebeck coefficient against doping and temperature", "of": {"carriers": "holes"}, "method": {"name": "Boltzmann equation at a constant relaxation time, on r²SCAN's bands with spin–orbit coupling and without rVV10", "program": "The DFT code and BoltzTraP2 26.3.1", "known_error": "In our only tests with gaps over 1 eV in r²SCAN, on three oxides and TiCoSb, whose gaps reach 2.2 eV, it fell short of all 14 measured coefficients, typically by a third. Our checks add no k-points between the lines that a note describes, so a value can occasionally be off by several times what they show, above all where many bands cross near an edge, as in a supercell."}, "notes": ["Each mass is that of one parabolic band with as many holes and the same conductivity or Seebeck coefficient.", "The values without an axis are for grains of all orientations side by side. In so low a symmetry the axes are the conductivity's principal ones, which are found anew at each doping and temperature.", "While one sign of carrier conducts, the coefficient depends on how the relaxation time changes with energy, and not on its length. The second set of values has scattering in proportion to the density of states, which in doped crystals missed measurements by more, nearly always falling short, and sometimes had the wrong sign.", "Doping only moves the Fermi level in the static crystal's bands, which is crude at 10²¹ per cm³. Phonon drag and polarons are left out, and whether the crystal can be so doped or so heated isn't calculated.", "The remaining notes are on the crystal's structure and ground state.", "The gap in r²SCAN+rVV10 is typically 20 to 30% too narrow, by our tests."], "caution": "Some of these results are doubtful; see the notes after them.", "values": {"net_doping_per_cm3": [1e+18, 1e+19, 1e+20, 1e+21], "seebeck_coefficient_microvolt_per_K": {"300 K": [767, 569, 372, 184], "600 K": [836, 638, 439, 242], "900 K": [872, 673, 475, 277]}, "seebeck_coefficient_with_scattering_by_density_of_states_microvolt_per_K": {"300 K": [691, 493, 297, 121], "600 K": [794, 595, 397, 205], "900 K": [846, 648, 450, 254]}, "seebeck_coefficient_by_axis_microvolt_per_K": {"best conducting": {"300 K": [749, 551, 354, 168], "600 K": [829, 631, 433, 237], "900 K": [870, 672, 474, 277]}, "second": {"300 K": [816, 618, 418, 215], "600 K": [846, 648, 449, 248], "900 K": [872, 674, 475, 276]}, "third": {"300 K": [732, 534, 338, 160], "600 K": [830, 632, 434, 240], "900 K": [874, 676, 478, 281]}}, "conductivity_over_relaxation_time_1e18_per_ohm_m_s": {"300 K": [0.0047, 0.047, 0.46, 4.2], "600 K": [0.0029, 0.029, 0.29, 2.7], "900 K": [0.0021, 0.021, 0.21, 2.0]}, "conductivity_over_relaxation_time_by_axis_1e18_per_ohm_m_s": {"best conducting": {"300 K": [0.0073, 0.072, 0.71, 6.1], "600 K": [0.0041, 0.041, 0.41, 3.8], "900 K": [0.003, 0.03, 0.3, 2.8]}, "second": {"300 K": [0.0043, 0.043, 0.44, 4.6], "600 K": [0.0034, 0.034, 0.34, 3.3], "900 K": [0.0025, 0.025, 0.25, 2.4]}, "third": {"300 K": [0.0024, 0.024, 0.23, 1.8], "600 K": [0.0013, 0.013, 0.13, 1.2], "900 K": [0.00093, 0.0093, 0.092, 0.88]}}, "fermi_level_below_the_valence_band_top_eV": {"300 K": [-0.17, -0.11, -0.05, 0.02], "600 K": [-0.4, -0.28, -0.16, -0.04], "900 K": [-0.65, -0.47, -0.29, -0.11]}, "conductivity_mass_in_electron_masses": {"300 K": [6.0, 6.1, 6.1, 6.8], "600 K": [9.6, 9.7, 9.7, 10], "900 K": [13, 13, 13, 14]}, "seebeck_mass_in_electron_masses": {"300 K": [8.3, 8.3, 8.3, 8.4], "600 K": [7.1, 7.1, 7.1, 6.9], "900 K": [6.2, 6.2, 6.2, 6.1]}, "highest_power_factor_over_relaxation_time_1e10_W_per_m_K2_s": {"300 K": 14, "600 K": 16, "900 K": 16}, "doping_at_that_power_factor_per_cm3": {"300 K": 1e+21, "600 K": 1e+21, "900 K": 1e+21}, "seebeck_coefficient_at_that_power_factor_microvolt_per_K": {"300 K": 184, "600 K": 242, "900 K": 277}, "gap_of_these_bands_eV": 2.87}, "structure": {"cell": {"a": 5.683, "b": 4.994, "c": 9.182, "beta": 93.9}, "sites": [["Tc", "4e", 0.1785, 0.0761, 0.3603], ["O", "4e", 0.0408, 0.215, 0.2049], ["O", "4e", 0.2923, 0.1607, 0.9512], ["O", "4e", 0.4092, 0.5928, 0.8053], ["F", "4e", 0.1579, 0.6388, 0.0455]], "relaxed_in": "r²SCAN+rVV10", "starting_structure": "a measured one from the Crystallography Open Database"}, "ground_state": {"method": "r²SCAN+rVV10", "program": "dft", "energy_above_hull_meV_per_atom": 0, "magnetic_order": "none"}, "notes_on_the_results": {"notes": ["The holes are so heavy that they may hop rather than move in bands, which the calculation assumes.", "The bands have a gap of 2.87 eV, against a gap of 2.88 eV without spin–orbit coupling.", "Within 0.3 eV of their top, the valence bands have maxima at Γ (one valley), at a point near k = (0.5, 0.25, −0.5) (2 valleys, 0.07 eV lower), at a point near k = (0, 0.22, 0) (2 valleys, 0.15 eV lower), at the zone-boundary point k = (0, 0, 0.5) (one valley, 0.23 eV lower) and further off at other points. Here k is in the reciprocal axes of the conventional cell. Valleys with a barrier of under 15 meV between them count as one. Where two bands cross, the interpolation can make the crossing look like a valley.", "The sums count the calculated bands' states within 1.2 eV of the band edges, with BoltzTraP2's limit on the Fermi function's argument (fd._FD_XMAX) set to 60. For the second set, our script finds the mean squared velocity at each energy in bins of 0.005 meV, on up to eight randomly shifted k-meshes.", "BoltzTraP2 interpolated the bands from 382 k-points that symmetry leaves distinct, and misses further points near the edges by about 1 meV. The crystal's lattice planes lie up to 9.2 Å apart, so each k-point near a band edge was put on a line of 12 across the zone, at right angles to those planes. As a check, the sums were repeated with lines of half as many, and with a Fourier series that is smoother from one line to the next, each time with other random shifts. That changes the given tables of Seebeck coefficients and conductivities by 2% or less, with a coefficient's size taken as at least 86 μV/K and at most 500.", "The highest power factor is sought among the dopings of 10¹⁷ to 10²¹ per cm³ that give the coefficient the carriers' own sign, and leave the Fermi level within 0.5 eV of the gap. At 300, 600 and 900 K it is still rising at one of those limits."]}, "run_times": {"this_property": ["r²SCAN single point (20 atoms, 36 k-points): 8 s on 4 vCPUs (AMD EPYC).", "r²SCAN single point (20 atoms, 150 k-points): 10 s on 16 vCPUs (AMD EPYC).", "r²SCAN single point with band energies, 2 runs (20 atoms, 36 k-points): 6 s (bands at 40 k-points) and 8 s (bands at 92 k-points) on 16 vCPUs (AMD EPYC).", "r²SCAN single point with band energies (20 atoms, 36 k-points, bands at 25 k-points): 17 s on 4 vCPUs (AMD EPYC).", "r²SCAN+SOC single point with band energies, 3 runs (20 atoms, 36 k-points): from 11 s (bands at 5 k-points) to 37 s (bands at 73 k-points) on 16 vCPUs (AMD EPYC), summing to 73 s.", "r²SCAN+SOC single point with band energies, 2 runs (20 atoms, 36 k-points, bands at 151 k-points): 1.9 to 2.0 min each on 16 vCPUs (Intel Xeon).", "BoltzTraP2, band interpolation and Boltzmann transport, 3 runs (20 atoms, 25 bands): from 21 s (382 irreducible k-points) to 29 s (205 irreducible k-points) on 4 vCPUs (AMD EPYC), summing to 77 s.", "BoltzTraP2, band interpolation and search for valleys (20 atoms, 25 bands, 86 irreducible k-points): 4 s on 4 vCPUs (AMD EPYC).", "Together these used 95 vCPU-minutes."]}}